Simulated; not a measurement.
{"formula": "Y0.762Mg0.238NiSb", "space_group": "F-43m", "property": "random alloy", "of": {"alloy": "Y1-xMgxNiSb", "x": 0.238}, "method": {"name": "r²SCAN on a special quasirandom cell of 63 atoms, at 0 K and without the entropy of mixing", "program": "The DFT code, and icet 4.0 for the arrangement", "known_error": "We have no test on such alloys, and in our tests on eight alloys of two metals, the mixing energy missed the measured or fitted one by 17 meV per atom on average, and by 48 in Cu–Au."}, "notes": ["Y and Mg differ by an odd number of valence electrons. The cell has no spin and no defect to compensate that, where a real alloy may trap or compensate its carriers.", "Neither end member was found to have moments, and the cell was calculated without spin.", "The distances are means over each shared site's 4 nearest atoms."], "values": {"mixing_energy_meV_per_atom": 29.9, "interaction_parameter_eV_per_shared_site": 0.494, "formation_energy_eV_per_atom": -0.829, "density_g_per_cm3": 6.81, "volume_Å3_per_atom": 20.64, "volume_above_vegards_law_percent": 1.0, "mean_nearest_neighbour_distances_Å": {"Y–Ni": 2.74, "Mg–Ni": 2.67}}, "structure": {"cell": {"a": 6.28}, "sites": [[{"Y": 0.762, "Mg": 0.238}, "4a", 0, 0, 0], ["Ni", "4c", 0.25, 0.25, 0.25], ["Sb", "4b", 0.5, 0.5, 0.5]], "relaxed_in": "r²SCAN", "starting_structure": "one between the relaxed YNiSb and MgNiSb, both begun in the structure of YNiSb, which is a measured one from the Crystallography Open Database"}, "ground_state": {"method": "r²SCAN", "program": "dft", "energy_above_hull_meV_per_atom": 30}, "notes_on_the_results": {"notes": ["The cell has no gap in r²SCAN, so HSE06 wasn't run.", "The mixing energy takes the end members on the cell's own k-points, and would be 29.9 meV per atom with them on their usual meshes. In our tests on small cells of metals, the k-points left errors of up to 4 meV per atom in the mixing energy.", "The structure is the supercell's average, in YNiSb's symmetry, and the atoms lie up to 0.10 Å from its sites. A learned potential took the relaxation's first steps, and DFT finished it.", "The formation energy is relative to hcp Mg, hcp Y (ferromagnetic in r²SCAN, unlike the real metal; the moments lower that metal by about 40 meV per Y atom), ferromagnetic fcc Ni and rhombohedral Sb."]}, "run_times": {"this_property": ["r²SCAN single point, 4 runs (3 atoms): from 4 s (6×6×6 k-mesh) to 7 s (5×5×5 k-mesh, spin-polarised) on 4 vCPUs (AMD EPYC), summing to 22 s.", "r²SCAN relaxation (3 atoms, 7×7×7 k-mesh, 4 steps): 6 s on 4 vCPUs (AMD EPYC).", "r²SCAN single point with band energies, 3 runs (3 atoms, 7×7×7 k-mesh): from 5 s (bands at 11 k-points) to 7 s (bands at 73 k-points) on 4 vCPUs (AMD EPYC), summing to 17 s.", "r²SCAN+SOC single point with band energies (3 atoms, 6×6×6 k-mesh, bands at 10 k-points): 8 s on 4 vCPUs (AMD EPYC).", "The learned potential PET-OMat, first guess at the structure, which DFT may not use (3 atoms): 10 s on 4 vCPUs (AMD EPYC).", "r²SCAN single point, 7 runs (3 atoms): from 5 s (6×6×6 k-mesh, spin-polarised) to 47 s (1,680 k-points) on 4 vCPUs (AMD EPYC), summing to 1.9 min.", "r²SCAN single point (63 atoms, 80 k-points): 3.9 min on 16 vCPUs (AMD EPYC).", "r²SCAN relaxation, 4 runs (3 atoms): from 6 s (7×7×7 k-mesh, 5 steps) to 14 s (16×16×16 k-mesh, 4 steps) on 4 vCPUs (AMD EPYC), summing to 35 s.", "r²SCAN relaxation (63 atoms, 48 k-points, 4 steps): 6.3 min on 16 vCPUs (AMD EPYC).", "r²SCAN single point with band energies (3 atoms, 9×9×9 k-mesh, bands at 145 k-points): 8 s on 4 vCPUs (AMD EPYC).", "The learned potential PET-MAD, relaxations of the shaken end members, with the choice of their supercell (63 atoms): 25 s on 4 vCPUs (AMD EPYC).", "icet and the learned potential PET-MAD, search for a special quasirandom structure, and its relaxation to start DFT from (63 atoms): 40 s on 4 vCPUs (AMD EPYC).", "Together these used 3.0 vCPU-hours.", "Of these, the runs added for a random alloy's supercell (methods run: r²SCAN, a learned potential) used 3.0 vCPU-hours.", "A calculation may also rest on runs that weren't added for it.", "Its runs, timed or not, include those on its pure end members."]}}